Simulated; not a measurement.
{"formula": "BaAg2SbAs", "space_group": "P4/nmm", "property": "optical response and colour of a metal", "method": {"name": "r²SCAN+rVV10", "program": "dft", "known_error": "In our tests on 21 metals, its reflectance near 633 nm missed the measured one by 4 percentage points in the median, but by 19 to 28 in copper, TiN and AuAl₂, and in an earlier test by 38 in VN."}, "notes": ["The spectrum is that of independent particles, without local fields or spin–orbit coupling. The free electrons' damping isn't calculated, but taken as 0.1 eV. The transitions between bands are smeared by 0.1 eV, and their lifetimes, which would smooth peaks and dips, are left out.", "A reflectance is a flat surface's at normal incidence, and the colour is that of its mirror reflection in daylight. They and ε are means over polarisations. The film is free-standing and has that mean ε, and the sunlight is AM1.5G. The sphere is far smaller than the wavelength, and a value for a range is a mean over photon energy. The dip is the lowest clear local minimum from 390 to 750 nm, and its place is only rough.", "r²SCAN+rVV10 puts the filled d bands of Ag too high, so any transitions from them begin too low, in a true metal by some tenths of an eV.", "The lowest plasmon is taken as the first energy at which ε₁ rises through zero with an ε₂ under 2, or under 5 if that zero is sharp. The strongest peak of energy loss can lie far higher. Over 8 eV ε₁ often grazes zero, so the plasmon can be many eV wide, and another zero could have counted. Its energy hasn't been tested against measurement."], "structure": {"origin_choice": 2, "cell": {"a": 4.767, "c": 10.98}, "sites": [["Ba", "2c", 0.25, 0.25, 0.264], ["Ag", "2a", 0.75, 0.25, 0], ["Ag", "2c", 0.25, 0.25, 0.609], ["Sb", "2c", 0.25, 0.25, 0.8609], ["As", "2b", 0.75, 0.25, 0.5]], "relaxed_in": "r²SCAN+rVV10", "starting_structure": "a calculated one from the Open Quantum Materials Database"}, "values": {"unscreened_plasma_energy_of_free_electrons_eV": 4.08, "least_unscreened_plasma_energy_over_polarisations_eV": 2.25, "polarisation_of_plasmon_and_onset": "across c", "lowest_plasmon_eV": 11.41, "interband_onset_eV": null, "reflectance_percent": {"450 nm": 39, "550 nm": 31, "633 nm": 26, "650 nm": 27}, "permittivity_at_633_nm": {"ε1": 4.3, "ε2": 4.7}, "dip_in_reflectance": {"wavelength_nm": 620, "reflectance_percent": 26}, "interband_ε2": {"0.5 eV": 44, "0.75 eV": 33, "1 eV": 15, "1.25 eV": 6.9, "1.5 eV": 5.5, "2 eV": 4.7, "3 eV": 12, "5 eV": 6.7}, "colour_CIELAB": {"L*": 62, "a*": -2, "b*": -10, "C*": 10}, "sunlight_absorbed_by_an_opaque_piece_percent": 51, "daylight_through_a_10_nm_film_percent": 48, "width_of_hyperbolic_range_eV": 0.0, "absorption_of_a_small_sphere_in_water_um2_per_um3": {"400 to 700 nm": 15, "700 to 1350 nm": 14}, "mean_interband_ε2_from_800_to_2500_nm": 20}, "ground_state": {"method": "r²SCAN+rVV10", "program": "dft", "energy_above_hull_meV_per_atom": 21, "magnetic_order": "none"}, "notes_on_the_results": {"notes": ["The free electrons' plasma energy is 4.08 eV (4.7 across c and 2.2 along c). The plasmon is given for light polarised across c, where the crystal conducts best. That polarisation's ε₁ first rises through zero at 1.86 eV, but with an ε₂ of 4.6 that is too damped to count as a plasmon. With such a loss a zero counts only if its width is under a fifth of its energy, and this one's width is 0.61 eV. The lowest zero that is sharp, or has little loss, is the plasmon at 11.41 eV.", "Up to 8 eV, the mean ε₂ of the transitions between bands has a local peak of 13 at 3.2 eV. For light polarised across c, the ε₂ of the transitions between bands is already over 1 at 0.3 eV, the lowest energy that is looked at, so no onset is given. A clear window, in which it stays under 1 just above the plasmon, is looked for only where the plasmon lies under 5 eV.", "At 633 nm, depending on the polarisation, it reflects 24% across c and 31% along c, a contrast of 7 points.", "Between 0.5 and 5 eV, a small sphere of it in water absorbs with its most prominent peak at 1.72 eV, where its cross-section for each volume is 27 μm² per μm³ and ε is −2.6 + 4.7i for the polarisation that absorbs most. By 5 eV that cross-section has risen further, to 68. The sphere's plasmon needs ε₁ near −3.5 and a small ε₂.", "From 4.74 eV to 5.48 eV, ε₁ is negative for one polarisation and positive for another, and that is the widest of several such stretches. But to count as hyperbolic it has to be larger in size than ε₂ in both, and no such range is 0.05 eV wide. Within that stretch it comes nearest at 5.00 eV, where ε is −2.1 + 6.8i across c and 1.4 + 6.6i along c."]}, "run_times": {"this_property": ["r²SCAN+rVV10 single point with independent-particle optics (10 atoms, 256 k-points, 128-point k-mesh for the optics, 160 bands, k·p interpolation between the k-points): 1.8 min on 4 vCPUs (AMD EPYC)."]}}